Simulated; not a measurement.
{"formula": "SrBiO3", "space_group": "P2_1/c", "property": "core-level binding energy in X-ray photoemission", "of": {"line": "Sr 3d5/2"}, "method": {"name": "HSE06 without the valence electrons' spin–orbit coupling, with a core electron taken out of one atom in a supercell of 40 atoms, and the valence electrons relaxed (ΔSCF)", "program": "dft", "known_error": "In our tests without moments, this calculation in HSE06 put 15 measured lines of elements past Ti too low by 0.4 to 2.8 eV, so only differences between one element's crystals should be set against measurements."}, "notes": ["The hole leaves the supercell charged. The DFT code adds 0.35 eV for its periodic images, with the electrons' permittivity of 6.8 to 7.2 that it gives in r²SCAN.", "Counted from the valence band's top, an energy tells as much of that top as of the atom's charge, and a spectrum that is counted from the Fermi level would lie higher.", "The energies are the calculation's own, with no measured line to set their scale. In the supercell, the DFT code's search for a lower state of the electrons was off. Satellites, vibrations and surfaces are left out.", "The remaining notes are on the crystal's structure and ground state.", "With spin–orbit coupling a gap in r²SCAN is usually too narrow, so it needn't be nearer the real one than the gap without."], "caution": "The crystal's structure or ground state is in some doubt; see the notes after the results.", "values": {"binding_energy_from_the_valence_band_top_eV": 130.88, "counted_from": "the valence band's top"}, "structure": {"cell": {"a": 5.948, "b": 6.128, "c": 10.362, "beta": 124.94}, "sites": [["Sr", "4e", 0.2365, 0.0502, 0.7507], ["Bi", "2a", 0, 0, 0], ["Bi", "2d", 0.5, 0, 0.5], ["O", "4e", 0.1298, 0.2154, 0.4413], ["O", "4e", 0.2344, 0.6932, 0.4476], ["O", "4e", 0.3419, 0.0417, 0.2376]], "relaxed_in": "r²SCAN", "starting_structure": "a measured one from the Crystallography Open Database"}, "ground_state": {"method": "r²SCAN", "program": "dft", "energy_above_hull_meV_per_atom": 0, "magnetic_order": "none"}, "notes_on_the_results": {"notes": ["The same calculation in plain r²SCAN gives 132.56 eV. Part of that difference is the core's own, and alike in all of the element's crystals.", "The remaining notes are on the crystal's structure and ground state.", "Learned potentials relaxed some other structures of this formula and put them higher, and DFT didn't calculate them, so one may still be lower.", "At its size, the gap in r²SCAN is typically 20 to 40% too narrow, by our tests, and can be under half the real one."]}, "run_times": {"this_property": ["HSE06 single point (20 atoms, 36 k-points): 66 s on 16 vCPUs (AMD EPYC).", "r²SCAN DFPT permittivity and Born charges with their ground state (20 atoms, 96 k-points, 800-point k-mesh for the field's response in a reduced basis): 4.6 min on 16 vCPUs (AMD EPYC).", "pydefect, image-charge correction: 1 s on 4 vCPUs (Intel Xeon).", "HSE06 ΔSCF core-level binding energy from a ground state and a spin-polarised core-hole run (40 atoms, 18 k-points): 8.6 min on 32 vCPUs (AMD EPYC).", "r²SCAN single point (20 atoms, 36 k-points): 7 s on 4 vCPUs (AMD EPYC).", "r²SCAN ΔSCF core-level binding energy from a ground state and a spin-polarised core-hole run (40 atoms, 18 k-points): 34 s on 16 vCPUs (AMD EPYC).", "Together these used 6.2 vCPU-hours."]}}